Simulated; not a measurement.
{"formula": "ZnAs2", "space_group": "P4_32_12", "property": "point defect", "of": {"defect": "N on As's site", "site": ["As", "8b", 0.004, 0.9796, 0.8736]}, "method": {"name": "r²SCAN supercell at one k-point, searched from several starting structures in PBEsol, corrected for its size, and set against HSE06's band edges", "program": "VASP 6.6.1, with our DFT code for the band edges and the permittivity, and pydefect 0.10.1 for the correction"}, "notes": ["N₂ is taken as no richer than at 1000 K and 1 bar, and all else is at 0 K.", "An electron that might trap itself beside it wasn't sought. Only the nearest neighbours are listed, so longer bonds may be left out.", "The remaining notes are on the crystal's structure and ground state.", "The gap in r²SCAN is typically 20 to 30% too narrow, by our tests."], "caution": "Some of these results are doubtful; see the notes after them.", "structure": {"cell": {"a": 5.378, "c": 19.338}, "sites": [["Zn", "8b", 0.14, 0.3498, 0.1983], ["As", "8b", 0.004, 0.9796, 0.8736], ["As", "8b", 0.1728, 0.6886, 0.4455]], "relaxed_in": "r²SCAN", "starting_structure": "a guess, made by putting other elements into another crystal's structure, and relaxing or resizing it with learned potentials"}, "values": {"host_band_gap_eV": 1.73, "stable_charges": [0], "further_charges_may_be_stable": true, "transition_levels": [], "formation_energy_with_fermi_level_at_valence_band_top_eV": {"0": 2.41}, "formation_energy_with_fermi_level_in_mid_gap_eV": 2.41, "growth_for_these_energies": {"favours_the_defect": "most", "chemical_potentials_from_elements_at_0_K_eV": {"N": -1.03, "As": -0.22}, "in_equilibrium_with": ["N₂ gas at 1000 K and 1 bar", "solid Zn₃As₂ from the Materials Project"]}}, "ground_state": {"method": "r²SCAN", "program": "our DFT code", "energy_above_hull_meV_per_atom": 0, "magnetic_order": "none"}, "notes_on_the_results": {"notes": ["Charges from +2 to −2 were calculated, in a supercell of 96 atoms whose images lie 10.8 Å apart. There, at one mean-value k-point, away from Γ, VASP relaxed 17 defect structures with PBEsol, and then, with r²SCAN, the best at each charge that the defect held. A relaxation stops, often at its first step in the second functional, once it is predicted to gain under 4 meV more in the first or 8 meV in the second, and that gain is counted. One that runs out of steps may have up to 50 meV left. The size correction (after Kumagai and Oba) uses a static permittivity of 11.2 to 12.0 by axis. Of two sites it is on the one that is lowest at a charge of 0, by 0.23 eV in PBEsol. Its other charges were started only there, and on another site its levels may differ.", "Aligned by the mean electrostatic potential, HSE06's valence-band top lies 0.19 eV below r²SCAN's, and its conduction-band bottom 0.21 eV above r²SCAN's, whose gap is 1.33 eV with the supercell's settings. Unless it is said below, a deep level stays put while those edges move, so its depth changes by that edge's shift.", "At a charge of 0, it has 2 As at 1.95 to 2.01 Å and 2 Zn at 2.12 to 2.15 Å, where As had 2 As at 2.40 to 2.45 Å and 2 Zn at 2.47 Å. At a charge of −2, it has 2 As at 1.88 to 2.55 Å and 2 Zn at 2.00 Å, where As had 2 As at 2.40 to 2.45 Å and 2 Zn at 2.47 Å, and lies 0.4 Å off the site.", "The energy at a charge of −2 turns on whether one of its orbitals shifts with a band edge from r²SCAN to HSE06, so neither that nor its levels are settled. Whether a charge more negative than 0 is stable isn't known, since that turns on an energy that this method can't give.", "These numbers aren't settled, and are only for information. With the Fermi level at the valence-band top, the formation energy came out at 5.85 eV at a charge of −2. Counted from the valence-band top, the runs put the level (0/−2) at 1.72 eV.", "Another form of this crystal is 4 meV per atom lower, so this one may be unstable to a distortion that this supercell can't hold."], "on_the_method": {"known_error": "This sort of defect wasn't checked systematically, but donors' levels deeper than 0.1 eV were 0.4 eV from measured ones on average, and anion vacancies' 0.6 eV; formation energies were 0.5 eV off for Schottky and Frenkel pairs, nearly all in halides, and a like calculation of neutral oxygen vacancies was 0.8 eV off."}}, "run_times": {"this_property": ["Our DFT code, r²SCAN single point (24 atoms, 18 k-points): 18 s on 4 vCPUs (AMD EPYC).", "Our DFT code, HSE06 single point with band energies (24 atoms, 36 k-points, bands at 2 k-points): 3.9 min on 32 vCPUs (AMD EPYC).", "Our DFT code, r²SCAN single point with band energies (24 atoms, 36 k-points, bands at 4 k-points): 36 s on 4 vCPUs (AMD EPYC).", "Our DFT code, r²SCAN DFPT Γ-point phonons, permittivity and Born charges with their ground state (24 atoms, 50 k-points, 144-point k-mesh for the density and further k-points of its own for the field's response): 5.0 min on 16 vCPUs (AMD EPYC).", "pydefect, finite-size charge corrections, 14 runs: 2 to 3 s each on 4 vCPUs (AMD EPYC), summing to 34 s.", "Its runs, timed or not, include those on the perfect crystal, and any on an element, but not those behind its hull of competing phases."]}}